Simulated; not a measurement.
{"formula": "GaTi4Se8", "space_group": "F-43m", "property": "Bader charges", "method": {"name": "r²SCAN, with Bader's analysis of the density", "program": "our DFT code", "known_error": "In our tests on over 100 crystals, our DFT code's and VASP's mean charges of an element differed by 0.01 e in the median, and by about 0.3 e at most, in perchlorates, where our DFT code's match a calculation with all the electrons."}, "notes": ["A Bader charge is not an oxidation state: in a salt it's usually smaller, and in an alloy it also counts how the atoms share the space.", "Our own script averages the atoms' charges, and gives any maximum of the density on a bond between two like atoms of a non-metal or metalloid to those atoms.", "Electrons between the atoms, as in an electride, count as an atom's unless the density has a maximum there.", "The remaining notes are on the crystal's structure and ground state.", "Without a U, r²SCAN can turn an insulating sulfide or selenide with moments into a metal, as r²SCAN did GaV₄S₈ in our tests, though most such metals had no gap in HSE06 either.", "r²SCAN can give a metal moments that are too large, or that the real one lacks, and can choose the wrong order."], "values": {"mean_charges_e": {"Ga": 1.09, "Ti": 1.64, "Se": -0.96}, "mean_basin_volumes_Å3": {"Ga": 15.1, "Ti": 10.2, "Se": 29.1}}, "structure": {"cell": {"a": 10.494}, "sites": [["Ga", "4a", 0, 0, 0], ["Ti", "16e", 0.3895, 0.3895, 0.3895], ["Se", "16e", 0.1338, 0.1338, 0.1338], ["Se", "16e", 0.6267, 0.6267, 0.6267]], "relaxed_in": "r²SCAN", "starting_structure": "a calculated one, made by putting other elements into a structure from the Materials Project or the Crystallography Open Database and relaxing it with the learned potential PET-OMat"}, "ground_state": {"method": "r²SCAN", "program": "our DFT code", "energy_above_hull_meV_per_atom": 0, "magnetic_order": "antiferromagnetic"}, "run_times": {"this_property": ["Our DFT code, r²SCAN single point with Bader charges (26 atoms, 216 k-points, spin-polarised): 2.0 min on 16 vCPUs (AMD EPYC)."]}}